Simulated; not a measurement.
{"formula": "ScSe", "space_group": "Cmcm", "property": "relaxed structure and formation energy", "method": {"name": "r²SCAN+rVV10", "program": "dft", "known_error": "On layered crystals in our tests, it missed measured formation enthalpies by 0.08 eV per atom and volumes by 1.9% on average. Its competing phases and elements may have used any of our builds. Put on one zero, their energies agreed within 0.13 meV per atom in nine of ten, but about one magnetic run in fifty ended in another state."}, "notes": ["A learned potential took the relaxation's first steps, and DFT finished it. No distortion of lower symmetry was looked for, except any that an order of spins or orbitals brings, so the crystal may be unstable against one.", "The hull is built from a list of measured and predicted phases of these elements, in the same method. Most of those were relaxed by a learned potential and then loosely by DFT, which in a few left the potential's cell as it was.", "In our tests the cohesive energies of 22 transition metals missed by 0.4 eV per atom on average, and a compound carries its elements' errors in proportion.", "The states at the Fermi level are averaged over about 0.1 eV.", "The formation energy is relative to hcp Sc (ferromagnetic in r²SCAN+rVV10, unlike the real metal; the moments lower that metal by about 40 meV per Sc atom) and trigonal Se."], "caution": "Some of these results are doubtful; see the notes after them.", "values": {"formation_energy_eV_per_atom": -1.726, "energy_above_hull_meV_per_atom": 140, "cohesive_energy_eV_per_atom": 5.18, "band_gap_eV": 0.0, "states_at_fermi_level_per_eV_per_atom": 0.43, "unenhanced_sommerfeld_coefficient_mJ_per_K2_per_mol_of_atoms": 1.02, "density_g_per_cm3": 4.59, "volume_Å3_per_atom": 22.42, "magnetic_order": "none", "dimensions_of_bonding": 2, "is_polar": false, "nearest_neighbours_Å": {"Sc–Se": 2.69}, "neighbours": {"Sc": "5 Se (4 at 2.69 and 1 at 2.72 Å) and 4 Sc at 3.36 Å [ScSe₅ square pyramid]", "Se": "5 Sc (4 at 2.69 and 1 at 2.72 Å)"}, "lowest_mixture_of_other_formulas": [{"formula": "Sc5Se6", "space_group": "C2/m", "share_of_atoms": 0.688, "formation_energy_eV_per_atom": -1.963, "structure_is_from": "Alexandria"}, {"formula": "Sc3Se2", "space_group": "Pnma", "share_of_atoms": 0.312, "formation_energy_eV_per_atom": -1.481, "structure_is_from": "Alexandria"}], "energy_above_that_mixture_meV_per_atom": 86}, "measured": ["Measured on ScSe (Fm-3m): volume 20.09 Å³/atom (diffraction)."], "structure": {"cell": {"a": 3.702, "b": 13.07, "c": 3.707}, "sites": [["Sc", "4c", 0, 0.1692, 0.25], ["Se", "4c", 0, 0.3773, 0.25]], "relaxed_in": "r²SCAN+rVV10", "before_relaxation": {"source": "a calculated one from the Alexandria database", "space_group": "Cmcm", "cell": {"a": 3.715, "b": 13.713, "c": 3.717}, "sites": [["Sc", "4c", 0, 0.174, 0.25], ["Se", "4c", 0, 0.3741, 0.25]]}}, "notes_on_the_results": {"notes": ["In a separate calculation of its elastic constants at 0 K, a strain lowered the structure's energy, so it came out mechanically unstable. These values are for it undistorted.", "Through its 5 Se, Sc shares edges with 8 Sc, and corners with 4 Sc (Sc–Se–Sc 154°).", "The strongest bonds, judged by their lengths, form layers, and the shortest contact between those is Se–Se at 3.71 Å.", "The crystal lies 140 meV per atom above another structure of this formula, one built by analogy with a form of ScTe, in space group P6_3/mmc. That structure has a formation energy of −1.866 eV per atom and 20.2 Å³ per atom, and is listed with 8 atoms in its primitive cell. On its own mesh of k-points, that structure's gap is zero in r²SCAN+rVV10.", "Another structure of this formula, a measured one (COD 1537916) in space group Fm-3m, lies 107 meV per atom below the crystal.", "No lower state came from starting with parallel spins."]}, "run_times": {"relaxation_and_ground_state": ["The learned potential PET-MAD, first guess at the structure, which DFT may not use (4 atoms): 15 s on 4 vCPUs (AMD EPYC).", "r²SCAN+rVV10 single point, 4 runs (4 atoms): from 7 s (336 k-points, light settings) to 24 s (336 k-points, spin-polarised, light settings) on 4 vCPUs (Intel Xeon), summing to 62 s.", "r²SCAN+rVV10 relaxation (4 atoms, 400 k-points, 7 steps): 27 s on 4 vCPUs (Intel Xeon).", "r²SCAN+rVV10 relaxation (4 atoms, 2,250 k-points, 5 steps): 39 s on 16 vCPUs (Intel Xeon).", "r²SCAN+rVV10 single point with band energies (4 atoms, 540 k-points, bands at 400 k-points): 9 s on 16 vCPUs (Intel Xeon).", "Together these used 20 vCPU-minutes."]}}